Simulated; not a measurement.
{"formula": "Sm(NH2SO3)3·H2O", "space_group": "P-1", "property": "surface energy and band edges", "of": {"face": "(1 0 0)", "termination": "half a plane of O, with O at 0.14 Å beneath it as cut"}, "method": {"name": "r²SCAN+rVV10 on a slab, with HSE06 for the band edges that are marked so", "program": "our DFT code", "known_error": "In our tests on ten faces, ionisation energies were on average 0.4 eV off in HSE06 and 0.8 in r²SCAN, and up to 1.1 and 1.7 too low (MgO), and seven faces' affinities 0.3 and 0.4 eV off on average, and up to 0.9 and 1.2; the surface energy is untested."}, "notes": ["The band edges are the crystal's own, and leave out the face's states in the gap.", "Layers, chains or molecules can stay where the learned potential left them, with forces under the limit, so the outer atoms' moves are unsure.", "The cut leaves half of one plane on each side, and a face that ends in a whole plane can have very different values.", "The band edges leave out the 4f levels of Sm, which may really lie in the gap and set the ionisation energy or the affinity.", "The slab is bare and stoichiometric. A learned potential (PET-OMat) chose its cut and starting positions, from which r²SCAN+rVV10 relaxed it, with its middle held. A reconstruction may have been missed.", "The remaining notes are on the crystal's structure and ground state.", "Sm is calculated as trivalent, with its 4f electrons held in the core, so their moment and levels are left out. Its PAW file is pslibrary's, regenerated with an added f projector that was set by agreement with VASP.", "Sm's empty 4f level may really lie below the conduction band, and narrow the gap.", "The gap in r²SCAN+rVV10 is usually too narrow, unless a real 4f level lies inside it."], "structure": {"cell": {"a": 6.694, "b": 9.29, "c": 9.234, "alpha": 69, "beta": 83.77, "gamma": 75.35}, "sites": [["Sm", "2i", 0.1335, 0.0864, 0.1869], ["N", "2i", 0.1293, 0.5725, 0.2351], ["N", "2i", 0.3221, 0.2597, 0.6481], ["N", "2i", 0.436, 0.7272, 0.6557], ["H", "2i", 0.0251, 0.377, 0.7738], ["H", "2i", 0.1849, 0.4122, 0.1543], ["H", "2i", 0.1713, 0.5518, 0.3455], ["H", "2i", 0.3353, 0.3623, 0.0244], ["H", "2i", 0.3686, 0.2495, 0.5421], ["H", "2i", 0.4151, 0.3139, 0.6807], ["H", "2i", 0.421, 0.8112, 0.7056], ["H", "2i", 0.4599, 0.6173, 0.7397], ["S", "2i", 0.2287, 0.758, 0.5576], ["S", "2i", 0.2594, 0.6959, 0.111], ["S", "2i", 0.3006, 0.0938, 0.7812], ["O", "2i", 0.0427, 0.7644, 0.6584], ["O", "2i", 0.1732, 0.7318, 0.96], ["O", "2i", 0.1539, 0.0385, 0.7199], ["O", "2i", 0.2254, 0.9136, 0.4382], ["O", "2i", 0.2333, 0.8383, 0.1507], ["O", "2i", 0.2211, 0.1407, 0.9158], ["O", "2i", 0.2314, 0.3313, 0.1046], ["O", "2i", 0.2655, 0.6271, 0.5014], ["O", "2i", 0.4734, 0.6056, 0.1274], ["O", "2i", 0.505, 0.0273, 0.1852]], "relaxed_in": "r²SCAN+rVV10", "starting_structure": "a calculated one from the Materials Project", "slab": {"atoms": 150, "thickness_A": 19.4, "surface_cell": {"a": 9.29, "b": 9.23, "gamma": 69.0}}}, "values": {"surface_energy_J_per_m2": 0.38, "ionisation_energy_eV": 7.99, "electron_affinity_eV": 2.17, "ionisation_energy_hse06_eV": 8.81, "electron_affinity_hse06_eV": 1.74, "gap_at_face_eV": 5.55, "filled_surface_states_above_valence_top_eV": 0.26, "tensile_surface_stress_averaged_over_directions_N_per_m": 0.6, "outer_atoms_move_out_from_slab_middle_A": {"O": 0.19}}, "ground_state": {"method": "r²SCAN+rVV10", "program": "our DFT code", "energy_above_hull_meV_per_atom": 73, "magnetic_order_without_4f_moments": "none"}, "notes_on_the_results": {"notes": ["The cut breaks 2.5 Sm–O (2.41 Å) bonds per nm², besides 5.0 H···O (1.79 to 1.96 Å) and 2.5 H···N (2.11 Å) hydrogen bonds, for the two new faces together."]}, "run_times": {"this_property": ["The learned potential PET-OMat, first guess at the structure, which DFT may not use (50 atoms): 33 s on 4 vCPUs (AMD EPYC).", "The learned potential PET-OMat, screening and relaxations of candidate slabs, 4 runs: from 4.0 min (at most 128 atoms, 1 face) to 20 min (at most 128 atoms, 8 faces) on 16 vCPUs (AMD EPYC), summing to 40 min.", "Our DFT code, r²SCAN+rVV10 relaxation in a fixed cell, 6 runs (cell with vacuum): from 47 s (100 atoms, 4 k-points, 10 steps) to 1.9 min (150 atoms, 4 k-points, 10 steps) on 16 vCPUs, summing to 7.6 min.", "Our DFT code, r²SCAN+rVV10 single point, 12 runs: from 13 s (50 atoms, 3×3×3 k-mesh) to 71 s (150 atoms, 9 k-points, cell with vacuum) on 16 vCPUs (Intel Xeon), summing to 7.2 min.", "Our DFT code, r²SCAN+rVV10 single point with band energies, 5 runs: from 10 s (50 atoms, 12 k-points, bands at 1 k-point) to 2.1 min (150 atoms, 9 k-points, bands at 17 k-points, cell with vacuum) on 16 vCPUs (Intel Xeon), summing to 6.4 min.", "Our DFT code, HSE06 single point with band energies (50 atoms, 12 k-points, bands at 1 k-point): 3.9 min on 16 vCPUs (AMD EPYC).", "Our DFT code, HSE06 single point, 2 runs (100 atoms, 4 k-points, cell with vacuum): 2.1 h each on 16 vCPUs (Intel Xeon).", "Our DFT code, HSE06 single point (100 atoms, 4 k-points, cell with vacuum): 11 min on 32 vCPUs (AMD EPYC).", "Together these used 91 vCPU-hours.", "These runs were for 3 cuts of its faces together."]}}